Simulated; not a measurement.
{"material": "amorphous Ta₅₀Ti₅₀ oxide", "family": "optical oxide films and glasses", "design": {"base": "Ti", "second": "Ta", "second_percent": 50, "third": null, "third_percent": 0, "fourth": null, "fourth_percent": 0}, "nominal_atomic_percent": {"O": 69.23, "Ta": 15.38, "Ti": 15.38}, "method": "One cell of this glass, which learned potentials quenched from the melt and DFT then relaxed. One cell's values scatter about the glass's. Springs kept the hot anions from pairing. So fast a quench leaves more disorder than a real glass has, and the composition may really crystallise or unmix. VASP then calculated the cells in r²SCAN+rVV10 at one k-point, without spin. A cell counts as relaxed if no force is over 0.15 eV/Å. A learned potential proposes how the ions follow a strain or a field, and directions in which it slides are pinned. That can leave one cell's modulus a fifth too high. The moduli are Voigt's averages, an upper bound. Neighbours are counted within 1.32 times the cation's usual distance to its three nearest anions, and their means are over the cations. The mean bond length averages each kind of bond's median. The formation energy is from the elements' crystals and molecules, whose runs had their own cutoff and k-meshes, with no correction. The electrons' responses are plain r²SCAN's. The spectrum is of independent electrons on a finer mesh, with the empty bands raised by HSE06's shift. Tauc's line is fitted where α is 30,000 to 200,000 per cm, and no gap is given where it ends well below the cells' lowest transitions. The index is at 633 nm, from ε∞ in a finite field, with that spectrum's dispersion.", "check_against_measurements": {"summary": "Against measurements on dense films and bulk glasses of oxides and oxynitrides, this method's mean error, and its root-mean-square error in a change, were: density 1% low and 5% (45 cases); Young's modulus 18% low and 21% (29 cases); index 1% high and 3% (34 cases); dielectric constant κ 3% low and 37% (76 cases); Tauc gap 13% low and 23% (31 cases, and 1 with no value). Over amorphous materials of all sorts, they were 1% high and 2% for 50 bond lengths, and 1% high and 13% for 53 coordination numbers. No formation energy or thermal conductivity was compared.", "properties": {"density": {"bar": "met", "least_change_taken_as_resolved": "12%"}, "Young's modulus": {"bar": "missed, with an error in a change of 21% (23% among films), against a bar of 11% and 64% for predicting no change", "least_change_taken_as_resolved": "26%"}, "refractive index": {"bar": "missed, with an error in a change of 4.1% among films, against a bar of 3.5% and 19% for predicting no change", "least_change_taken_as_resolved": "7%"}, "dielectric constant κ": {"bar": "missed, with an error in a change of 37% (45% among films), against a bar of 15% and 90% for predicting no change", "least_change_taken_as_resolved": "57%"}, "Tauc gap": {"bar": "missed, with an error in a change of 23%, against a bar of 9% and 39% for predicting no change", "least_change_taken_as_resolved": "26%"}, "mean bond length": {"bar": "missed, with an error in a change of 2.7% among films, against a bar of 2% and 22% for predicting no change", "least_change_taken_as_resolved": "4%"}, "mean coordination number": {"bar": "missed, with an error in a change of 13% (15% among films), against a bar of 10% and 69% for predicting no change", "least_change_taken_as_resolved": "17%"}}}, "atoms_in_the_cell": {"O": 72, "Ta": 16, "Ti": 16}, "density_g_per_cm3": 6.12, "mean_coordination": 5.562, "mean_bond_length_angstrom": 1.937, "formation_energy_ev_per_atom": -3.148, "failures": ["It gave no elastic constants. They came out unstable, which this method's noise can cause."], "structure_from_the_learned_potential": {"cubic_cell_side_angstrom": 10.962, "positions_angstrom": {"O": [[0.08, 9.916, 0.889], [4.234, 1.64, 1.546], [2.797, 2.296, 6.791], [5.019, 3.693, 10.696], [7.44, 7.664, 2.606], [4.712, 0.129, 6.703], [2.113, 9.866, 6.109], [2.438, 4.996, 7.708], [6.761, 5.594, 0.996], [2.713, 10.027, 1.578], [3.977, 6.089, 5.755], [10.276, 7.907, 2.536], [1.546, 8.911, 4.023], [8.11, 3.926, 4.076], [8.637, 9.952, 2.96], [9.544, 9.08, 9.387], [7.302, 8.2, 5.287], [7.583, 3.197, 0.885], [0.287, 4.826, 0.383], [10.593, 2.671, 9.791], [0.577, 5.456, 3.055], [5.142, 2.201, 8.267], [1.23, 1.11, 5.289], [3.541, 0.541, 4.152], [9.093, 6.308, 4.87], [1.47, 9.717, 9.46], [3.163, 0.964, 9.064], [3.036, 4.463, 3.837], [5.2, 3.449, 5.658], [8.731, 10.954, 0.309], [5.802, 6.047, 3.894], [2.325, 3.78, 1.473], [8.73, 7.199, 7.685], [4.25, 10.128, 10.363], [1.313, 6.739, 5.677], [10.624, 10.284, 7.061], [8.338, 1.333, 2.602], [5.292, 9.385, 8.259], [3.062, 7.788, 7.309], [5.443, 3.768, 2.716], [7.698, 10.021, 7.581], [10.327, 4.744, 8.069], [10.631, 1.96, 1.348], [4.569, 8.838, 5.288], [4.432, 7.053, 9.519], [7.125, 8.684, 10.048], [7.252, 4.845, 6.657], [4.099, 5.602, 1.535], [9.876, 2.313, 6.884], [0.449, 7.253, 8.026], [7.684, 3.435, 9.015], [9.221, 5.323, 2.27], [10.413, 2.975, 3.73], [5.954, 7.249, 7.104], [0.245, 10.702, 3.152], [0.19, 4.335, 5.65], [9.723, 0.659, 5.091], [6.394, 0.459, 9.732], [7.34, 1.917, 6.626], [1.437, 7.234, 1.411], [9.988, 8.911, 5.035], [7.199, 5.93, 9.55], [9.499, 6.867, 10.817], [5.133, 8.086, 0.995], [8.956, 0.912, 8.622], [3.203, 7.135, 3.53], [1.813, 1.267, 0.299], [4.844, 4.558, 8.091], [6.272, 1.652, 3.78], [7.116, 10.642, 5.339], [2.246, 3.34, 9.762], [5.682, 10.273, 2.655]], "Ta": [[4.271, 6.425, 7.708], [7.232, 2.962, 2.827], [5.974, 9.304, 6.398], [8.021, 10.552, 9.609], [0.363, 10.214, 5.064], [9.885, 0.332, 1.816], [2.751, 7.888, 5.326], [5.907, 6.75, 2.116], [6.794, 4.257, 10.519], [10.501, 6.281, 1.336], [2.455, 5.762, 2.518], [0.906, 2.999, 0.193], [0.133, 9.018, 8.386], [3.395, 3.142, 8.316], [7.787, 6.585, 6.234], [8.617, 0.565, 6.671]], "Ti": [[4.155, 3.499, 1.39], [2.491, 10.803, 10.538], [9.523, 3.206, 8.485], [1.109, 9.071, 2.094], [5.202, 8.537, 10.2], [9.963, 4.76, 3.928], [0.797, 5.553, 7.072], [3.077, 0.586, 5.873], [8.323, 7.301, 9.521], [7.106, 0.043, 3.52], [6.271, 3.318, 7.093], [4.062, 0.109, 2.468], [4.844, 0.272, 8.688], [8.875, 8.236, 3.672], [10.931, 2.454, 5.338], [4.643, 4.793, 4.573]]}}, "structure_relaxed_by_dft": {"cubic_cell_side_angstrom": 10.931, "positions_angstrom": {"O": [[0.131, 9.935, 0.857], [4.253, 1.621, 1.538], [2.785, 2.286, 6.78], [4.961, 3.667, 10.64], [7.429, 7.634, 2.576], [4.708, 0.134, 6.696], [2.097, 9.838, 6.121], [2.437, 4.986, 7.69], [6.709, 5.574, 0.979], [2.727, 9.981, 1.585], [3.972, 6.094, 5.741], [10.25, 7.903, 2.51], [1.567, 8.884, 4.012], [8.094, 3.899, 4.102], [8.617, 9.931, 2.969], [9.535, 9.076, 9.343], [7.285, 8.211, 5.247], [7.539, 3.176, 0.867], [0.298, 4.826, 0.383], [10.565, 2.646, 9.755], [0.557, 5.453, 3.05], [5.132, 2.186, 8.244], [1.247, 1.099, 5.246], [3.552, 0.517, 4.148], [9.054, 6.31, 4.813], [1.486, 9.682, 9.421], [3.146, 0.971, 9.057], [2.997, 4.465, 3.857], [5.167, 3.433, 5.641], [8.692, 10.891, 0.329], [5.852, 6.025, 3.943], [2.32, 3.765, 1.495], [8.712, 7.188, 7.62], [4.226, 10.096, 10.357], [1.299, 6.719, 5.661], [10.579, 10.289, 7.03], [8.303, 1.344, 2.593], [5.26, 9.355, 8.251], [3.035, 7.774, 7.301], [5.407, 3.772, 2.733], [7.678, 9.982, 7.558], [10.282, 4.719, 8.048], [10.587, 1.957, 1.356], [4.547, 8.824, 5.27], [4.422, 7.023, 9.505], [7.107, 8.647, 9.998], [7.224, 4.838, 6.645], [4.091, 5.569, 1.537], [9.886, 2.284, 6.854], [0.441, 7.219, 8.02], [7.648, 3.416, 8.968], [9.173, 5.288, 2.252], [10.393, 2.965, 3.711], [5.94, 7.254, 7.073], [0.258, 10.654, 3.134], [0.17, 4.336, 5.632], [9.701, 0.652, 5.041], [6.371, 0.449, 9.729], [7.349, 1.942, 6.601], [1.439, 7.215, 1.399], [9.976, 8.854, 5.027], [7.174, 5.91, 9.511], [9.472, 6.862, 10.768], [5.116, 8.063, 1.014], [8.922, 0.916, 8.595], [3.23, 7.104, 3.507], [1.826, 1.279, 0.34], [4.844, 4.545, 8.08], [6.232, 1.659, 3.764], [7.099, 10.646, 5.335], [2.23, 3.342, 9.754], [5.683, 10.223, 2.639]], "Ta": [[4.246, 6.41, 7.691], [7.211, 2.972, 2.819], [5.954, 9.296, 6.394], [8.005, 10.509, 9.582], [0.364, 10.177, 5.049], [9.848, 0.317, 1.821], [2.76, 7.857, 5.306], [5.876, 6.718, 2.135], [6.748, 4.233, 10.469], [10.456, 6.272, 1.332], [2.434, 5.742, 2.494], [0.891, 2.989, 0.209], [0.153, 9.001, 8.339], [3.387, 3.135, 8.311], [7.734, 6.572, 6.182], [8.607, 0.558, 6.633]], "Ti": [[4.142, 3.469, 1.383], [2.471, 10.774, 10.531], [9.489, 3.174, 8.449], [1.115, 9.047, 2.085], [5.187, 8.508, 10.186], [9.929, 4.751, 3.924], [0.786, 5.552, 7.06], [3.069, 0.589, 5.866], [8.304, 7.269, 9.456], [7.079, 0.057, 3.512], [6.255, 3.309, 7.075], [4.066, 0.094, 2.464], [4.831, 0.277, 8.683], [8.84, 8.203, 3.669], [0.004, 2.457, 5.31], [4.629, 4.773, 4.551]]}}, "run_times": ["melt and quench on the learned potential PET-MAD-S 1.6 (with VASP's single points, to correct its pressure), 6 runs (104 atoms): 6,145 to 13,523 s each on 4 vCPUs (AMD EPYC, Intel Xeon).", "r²SCAN+rVV10 relaxation in VASP, 6 runs (104 atoms): 389 to 1,307 s each on 16 vCPUs (AMD EPYC, Intel Xeon).", "r²SCAN response to a field in VASP, 4 runs (104 atoms): 1,064 to 2,520 s each on 16 vCPUs (AMD EPYC).", "r²SCAN+rVV10 force constants in VASP, 4 runs (104 atoms): 626 to 996 s each on 16 vCPUs (AMD EPYC).", "r²SCAN+rVV10 elastic constants in VASP, 5 runs (104 atoms): 950 to 1,545 s each on 16 vCPUs (AMD EPYC).", "HSE06 levels in VASP, 4 runs (104 atoms): 251 to 397 s each on 16 vCPUs (AMD EPYC).", "r²SCAN optical spectrum in VASP, 4 runs (104 atoms): 522 to 839 s each on 16 vCPUs (AMD EPYC, Intel Xeon).", "r²SCAN+rVV10 elastic constants in VASP, with no result: 1,090 s on 16 vCPUs (AMD EPYC)."]}